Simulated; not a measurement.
{"series": "Wet etching by water, with 3 further water molecules: SiF₃ bound to another Si through O", "what_changes": "the group that leaves", "about": "These values are gathered from the members' own records, and the series may have further members that aren't given here. A pair of members is compared in the methods that have both. The methods disagree on it if two put it in opposite orders, each by more than any stated margin, and it's otherwise too close to tell if one is within that margin. Signs are counted likewise. A percentage is null where the mean size is within the margin. Agreement between methods doesn't show that they're right.", "quantities": [{"quantity": "the free-energy barrier at 25 °C, in kJ/mol, as the largest rise from the separate reactants, their complex or an intermediate", "methods_and_checks": ["Each cluster is a free molecule, whose name gives the bond that breaks after a dash, or as atoms 1 and 2 of its SMILES, and one step's rate isn't a film's etch rate. The functionals' values are def2-TZVPD single points by PySCF 2.15.1, in SMD water unless another continuum is named, on B3LYP-D4's structures, which a learned potential proposed, and with B3LYP-D4's vibrations. Any CCSD(T) is Psi4 1.11's DLPNO, with MP2's correction to the basis limit and ωB97M-V's solvation. The separate reactants are the cluster alone, and the etchant with its waters, each at 1 mol/L but for water, which is pure. Every method's barrier is along the path whose top is the lowest found by ωB97M-V, though it may start from a minimum beside that path, and every method's highest free energy is on that same path, which needn't be the lowest by the other methods. These calculations missed their check against measurements. ωB97M-V's barriers are 13 kJ/mol (17%) off on average for molecules in water, and order 49 of 53 clearly different pairs rightly, but its differences are about as far off as the measured ones are large. Against films' etch rates it's 27 kJ/mol (30%) off for Si, Ge and their compounds, and 44 (54%) too low for metals' oxides. It orders only 24 of 35 clear pairs of films rightly, and wrongly makes nitride faster than silica in dilute HF, and Ge slower than Si in H₂O₂."], "members": [{"member": "SiF₃–OSiH₃", "note": "Associative.", "ωB97M-V": 28.0, "PBE0-D3(BJ)": 31.8, "r²SCAN-D4": 28.0, "LC-ωPBE-D3(BJ)": 32.1, "CCSD(T)": 35.7, "ωB97M-V in C-PCM": 34.5}, {"member": "SiF₃–OSi(CH₃)₃", "note": "Associative.", "ωB97M-V": 41.1, "PBE0-D3(BJ)": 45.0, "r²SCAN-D4": 38.5, "LC-ωPBE-D3(BJ)": 44.3, "ωB97M-V in C-PCM": 46.6}, {"member": "SiF₃–OSi(NH₂)₃", "note": "Associative. Its record lists a doubt.", "ωB97M-V": 56.6, "PBE0-D3(BJ)": 53.6, "r²SCAN-D4": 53.2, "LC-ωPBE-D3(BJ)": 60.3, "ωB97M-V in C-PCM": 55.6}, {"member": "SiF₃–OSi(OH)₃", "note": "Associative.", "ωB97M-V": 27.2, "PBE0-D3(BJ)": 28.9, "r²SCAN-D4": 22.9, "LC-ωPBE-D3(BJ)": 29.9, "CCSD(T)": 42.0, "ωB97M-V in C-PCM": 38.0}, {"member": "SiF₃–OSi(OSiH₃)₃", "note": "Associative.", "ωB97M-V": 33.7, "PBE0-D3(BJ)": 38.2, "r²SCAN-D4": 36.5, "LC-ωPBE-D3(BJ)": 38.9, "ωB97M-V in C-PCM": 42.8}, {"member": "SiF₃–OSi(OH)₂F", "note": "Associative.", "ωB97M-V": 22.7, "PBE0-D3(BJ)": 25.3, "r²SCAN-D4": 22.6, "LC-ωPBE-D3(BJ)": 27.8, "ωB97M-V in C-PCM": 29.0}, {"member": "SiF₃–OSi(OH)F₂", "note": "Associative.", "ωB97M-V": 26.3, "PBE0-D3(BJ)": 27.6, "r²SCAN-D4": 25.7, "LC-ωPBE-D3(BJ)": 29.4, "ωB97M-V in C-PCM": 24.3}, {"member": "SiF₃–OSiF₃", "note": "Associative.", "ωB97M-V": 32.8, "PBE0-D3(BJ)": 24.2, "r²SCAN-D4": 24.5, "LC-ωPBE-D3(BJ)": 34.8, "ωB97M-V in C-PCM": 33.4}], "agreement": {"margin": 4.0, "all methods": {"on_each_member's_sign": {"agree": 8, "disagree": 0}, "on_each_pair's_order": {"agree": 17, "disagree": 3, "too_close_to_tell": 8}}, "PBE0-D3(BJ) against ωB97M-V": {"on_each_member's_sign": {"agree": 8, "disagree": 0}, "on_each_pair's_order": {"agree": 18, "disagree": 2, "too_close_to_tell": 8}, "mean_difference": 0.775, "mean_absolute_difference_as_percent_of_the_mean_size": 11.0, "mean_absolute_difference_in_changes_between_members_as_percent_of_their_mean_size": 40.1}, "r²SCAN-D4 against ωB97M-V": {"on_each_member's_sign": {"agree": 8, "disagree": 0}, "on_each_pair's_order": {"agree": 17, "disagree": 0, "too_close_to_tell": 11}, "mean_difference": -2.06, "mean_absolute_difference_as_percent_of_the_mean_size": 8.2, "mean_absolute_difference_in_changes_between_members_as_percent_of_their_mean_size": 33.1}, "LC-ωPBE-D3(BJ) against ωB97M-V": {"on_each_member's_sign": {"agree": 8, "disagree": 0}, "on_each_pair's_order": {"agree": 21, "disagree": 0, "too_close_to_tell": 7}, "mean_difference": 3.64, "mean_absolute_difference_as_percent_of_the_mean_size": 10.8, "mean_absolute_difference_in_changes_between_members_as_percent_of_their_mean_size": 11.3}, "ωB97M-V in C-PCM against ωB97M-V": {"on_each_member's_sign": {"agree": 8, "disagree": 0}, "on_each_pair's_order": {"agree": 20, "disagree": 1, "too_close_to_tell": 7}, "mean_difference": 4.47, "mean_absolute_difference_as_percent_of_the_mean_size": 15.6, "mean_absolute_difference_in_changes_between_members_as_percent_of_their_mean_size": 47.3}, "CCSD(T) against ωB97M-V": {"on_each_member's_sign": {"agree": 2, "disagree": 0}, "on_each_pair's_order": {"agree": 0, "disagree": 0, "too_close_to_tell": 1}, "mean_difference": 11.3, "mean_absolute_difference_as_percent_of_the_mean_size": 40.8, "mean_absolute_difference_in_changes_between_members_as_percent_of_their_mean_size": null}}}, {"quantity": "the path's highest free energy above the separate reactants at 25 °C, in kJ/mol", "methods_and_checks": ["Each cluster is a free molecule, whose name gives the bond that breaks after a dash, or as atoms 1 and 2 of its SMILES, and one step's rate isn't a film's etch rate. The functionals' values are def2-TZVPD single points by PySCF 2.15.1, in SMD water unless another continuum is named, on B3LYP-D4's structures, which a learned potential proposed, and with B3LYP-D4's vibrations. Any CCSD(T) is Psi4 1.11's DLPNO, with MP2's correction to the basis limit and ωB97M-V's solvation. The separate reactants are the cluster alone, and the etchant with its waters, each at 1 mol/L but for water, which is pure. Every method's barrier is along the path whose top is the lowest found by ωB97M-V, though it may start from a minimum beside that path, and every method's highest free energy is on that same path, which needn't be the lowest by the other methods. These calculations missed their check against measurements. ωB97M-V's barriers are 13 kJ/mol (17%) off on average for molecules in water, and order 49 of 53 clearly different pairs rightly, but its differences are about as far off as the measured ones are large. Against films' etch rates it's 27 kJ/mol (30%) off for Si, Ge and their compounds, and 44 (54%) too low for metals' oxides. It orders only 24 of 35 clear pairs of films rightly, and wrongly makes nitride faster than silica in dilute HF, and Ge slower than Si in H₂O₂."], "members": [{"member": "SiF₃–OSiH₃", "ωB97M-V": 28.0, "PBE0-D3(BJ)": 31.8, "r²SCAN-D4": 25.6, "LC-ωPBE-D3(BJ)": 32.1, "CCSD(T)": 35.7, "ωB97M-V in C-PCM": 34.5}, {"member": "SiF₃–OSi(CH₃)₃", "ωB97M-V": 41.1, "PBE0-D3(BJ)": 45.0, "r²SCAN-D4": 38.5, "LC-ωPBE-D3(BJ)": 44.3, "ωB97M-V in C-PCM": 46.6}, {"member": "SiF₃–OSi(NH₂)₃", "ωB97M-V": 26.9, "PBE0-D3(BJ)": 20.4, "r²SCAN-D4": 16.6, "LC-ωPBE-D3(BJ)": 25.7, "ωB97M-V in C-PCM": 35.6}, {"member": "SiF₃–OSi(OH)₃", "ωB97M-V": 27.2, "PBE0-D3(BJ)": 28.9, "r²SCAN-D4": 20.9, "LC-ωPBE-D3(BJ)": 29.9, "CCSD(T)": 42.0, "ωB97M-V in C-PCM": 38.0}, {"member": "SiF₃–OSi(OSiH₃)₃", "ωB97M-V": 28.6, "PBE0-D3(BJ)": 33.7, "r²SCAN-D4": 25.7, "LC-ωPBE-D3(BJ)": 31.9, "ωB97M-V in C-PCM": 42.8}, {"member": "SiF₃–OSi(OH)₂F", "ωB97M-V": 20.5, "PBE0-D3(BJ)": 22.1, "r²SCAN-D4": 15.4, "LC-ωPBE-D3(BJ)": 23.1, "ωB97M-V in C-PCM": 29.0}, {"member": "SiF₃–OSi(OH)F₂", "ωB97M-V": 17.5, "PBE0-D3(BJ)": 17.1, "r²SCAN-D4": 9.6, "LC-ωPBE-D3(BJ)": 18.2, "ωB97M-V in C-PCM": 24.3}, {"member": "SiF₃–OSiF₃", "ωB97M-V": 18.7, "PBE0-D3(BJ)": 24.2, "r²SCAN-D4": 16.2, "LC-ωPBE-D3(BJ)": 23.9, "ωB97M-V in C-PCM": 25.3}], "agreement": {"margin": 4.0, "all methods": {"on_each_member's_sign": {"agree": 8, "disagree": 0}, "on_each_pair's_order": {"agree": 15, "disagree": 1, "too_close_to_tell": 12}}, "PBE0-D3(BJ) against ωB97M-V": {"on_each_member's_sign": {"agree": 8, "disagree": 0}, "on_each_pair's_order": {"agree": 16, "disagree": 0, "too_close_to_tell": 12}, "mean_difference": 1.84, "mean_absolute_difference_as_percent_of_the_mean_size": 13.7, "mean_absolute_difference_in_changes_between_members_as_percent_of_their_mean_size": 50.7}, "r²SCAN-D4 against ωB97M-V": {"on_each_member's_sign": {"agree": 8, "disagree": 0}, "on_each_pair's_order": {"agree": 17, "disagree": 0, "too_close_to_tell": 11}, "mean_difference": -5.0, "mean_absolute_difference_as_percent_of_the_mean_size": 19.2, "mean_absolute_difference_in_changes_between_members_as_percent_of_their_mean_size": 40.3}, "LC-ωPBE-D3(BJ) against ωB97M-V": {"on_each_member's_sign": {"agree": 8, "disagree": 0}, "on_each_pair's_order": {"agree": 17, "disagree": 0, "too_close_to_tell": 11}, "mean_difference": 2.57, "mean_absolute_difference_as_percent_of_the_mean_size": 11.0, "mean_absolute_difference_in_changes_between_members_as_percent_of_their_mean_size": 27.1}, "ωB97M-V in C-PCM against ωB97M-V": {"on_each_member's_sign": {"agree": 8, "disagree": 0}, "on_each_pair's_order": {"agree": 18, "disagree": 0, "too_close_to_tell": 10}, "mean_difference": 8.45, "mean_absolute_difference_as_percent_of_the_mean_size": 32.4, "mean_absolute_difference_in_changes_between_members_as_percent_of_their_mean_size": 38.1}, "CCSD(T) against ωB97M-V": {"on_each_member's_sign": {"agree": 2, "disagree": 0}, "on_each_pair's_order": {"agree": 0, "disagree": 0, "too_close_to_tell": 1}, "mean_difference": 11.3, "mean_absolute_difference_as_percent_of_the_mean_size": 40.8, "mean_absolute_difference_in_changes_between_members_as_percent_of_their_mean_size": null}}}, {"quantity": "the free energy of the whole reaction with the neutral reagent, between separate molecules with no explicit water at 25 °C, in kJ/mol", "methods_and_checks": ["Each cluster is a free molecule, whose name gives the bond that breaks after a dash, or as atoms 1 and 2 of its SMILES, and one step's rate isn't a film's etch rate. The functionals' values are def2-TZVPD single points by PySCF 2.15.1, in SMD water unless another continuum is named, on B3LYP-D4's structures, which a learned potential proposed, and with B3LYP-D4's vibrations. Any CCSD(T) is Psi4 1.11's DLPNO, with MP2's correction to the basis limit and ωB97M-V's solvation. The separate reactants are the cluster alone, and the etchant with its waters, each at 1 mol/L but for water, which is pure.", "Against eight measured equilibria, ωB97M-V's net reactions are 28 kJ/mol (109%) too favourable for the four in which HF replaces a borate's OH, and 6 (47%) off on average for the rest."], "members": [{"member": "SiF₃–OSiH₃", "ωB97M-V": 1.5, "PBE0-D3(BJ)": 1.7, "r²SCAN-D4": 0.1, "LC-ωPBE-D3(BJ)": 3.7, "CCSD(T)": 4.0, "ωB97M-V in C-PCM": 2.2}, {"member": "SiF₃–OSi(CH₃)₃", "ωB97M-V": 12.1, "PBE0-D3(BJ)": 13.1, "r²SCAN-D4": 11.1, "LC-ωPBE-D3(BJ)": 15.2, "CCSD(T)": 12.7, "ωB97M-V in C-PCM": 12.1}, {"member": "SiF₃–OSi(NH₂)₃", "ωB97M-V": 10.0, "PBE0-D3(BJ)": 10.7, "r²SCAN-D4": 9.5, "LC-ωPBE-D3(BJ)": 12.5, "CCSD(T)": 10.5, "ωB97M-V in C-PCM": 10.2}, {"member": "SiF₃–OSi(OH)₃", "ωB97M-V": -0.7, "PBE0-D3(BJ)": -0.2, "r²SCAN-D4": -0.9, "LC-ωPBE-D3(BJ)": 1.0, "CCSD(T)": 1.4, "ωB97M-V in C-PCM": 0.6}, {"member": "SiF₃–OSi(OSiH₃)₃", "ωB97M-V": -4.7, "PBE0-D3(BJ)": -3.5, "r²SCAN-D4": -4.8, "LC-ωPBE-D3(BJ)": -1.3, "CCSD(T)": -3.1, "ωB97M-V in C-PCM": -4.5}, {"member": "SiF₃–OSi(OH)₂F", "ωB97M-V": -4.3, "PBE0-D3(BJ)": -3.7, "r²SCAN-D4": -4.2, "LC-ωPBE-D3(BJ)": -2.7, "CCSD(T)": -1.4, "ωB97M-V in C-PCM": -3.3}, {"member": "SiF₃–OSi(OH)F₂", "ωB97M-V": -11.0, "PBE0-D3(BJ)": -10.4, "r²SCAN-D4": -10.7, "LC-ωPBE-D3(BJ)": -9.6, "CCSD(T)": -7.4, "ωB97M-V in C-PCM": -10.4}, {"member": "SiF₃–OSiF₃", "ωB97M-V": -15.2, "PBE0-D3(BJ)": -14.6, "r²SCAN-D4": -14.8, "LC-ωPBE-D3(BJ)": -13.9, "CCSD(T)": -11.4, "ωB97M-V in C-PCM": -14.5}], "agreement": {"margin": 4.0, "all methods": {"on_each_member's_sign": {"agree": 4, "disagree": 0, "too_close_to_tell": 4}, "on_each_pair's_order": {"agree": 22, "disagree": 0, "too_close_to_tell": 6}}, "PBE0-D3(BJ) against ωB97M-V": {"on_each_member's_sign": {"agree": 4, "disagree": 0, "too_close_to_tell": 4}, "on_each_pair's_order": {"agree": 23, "disagree": 0, "too_close_to_tell": 5}, "mean_difference": 0.675, "mean_absolute_difference_as_percent_of_the_mean_size": 9.1, "mean_absolute_difference_in_changes_between_members_as_percent_of_their_mean_size": 3.1}, "r²SCAN-D4 against ωB97M-V": {"on_each_member's_sign": {"agree": 6, "disagree": 0, "too_close_to_tell": 2}, "on_each_pair's_order": {"agree": 23, "disagree": 0, "too_close_to_tell": 5}, "mean_difference": -0.3, "mean_absolute_difference_as_percent_of_the_mean_size": 6.7, "mean_absolute_difference_in_changes_between_members_as_percent_of_their_mean_size": 6.6}, "LC-ωPBE-D3(BJ) against ωB97M-V": {"on_each_member's_sign": {"agree": 4, "disagree": 0, "too_close_to_tell": 4}, "on_each_pair's_order": {"agree": 23, "disagree": 0, "too_close_to_tell": 5}, "mean_difference": 2.15, "mean_absolute_difference_as_percent_of_the_mean_size": 28.9, "mean_absolute_difference_in_changes_between_members_as_percent_of_their_mean_size": 8.3}, "CCSD(T) against ωB97M-V": {"on_each_member's_sign": {"agree": 4, "disagree": 0, "too_close_to_tell": 4}, "on_each_pair's_order": {"agree": 22, "disagree": 0, "too_close_to_tell": 6}, "mean_difference": 2.2, "mean_absolute_difference_as_percent_of_the_mean_size": 29.6, "mean_absolute_difference_in_changes_between_members_as_percent_of_their_mean_size": 13.3}, "ωB97M-V in C-PCM against ωB97M-V": {"on_each_member's_sign": {"agree": 5, "disagree": 0, "too_close_to_tell": 3}, "on_each_pair's_order": {"agree": 23, "disagree": 0, "too_close_to_tell": 5}, "mean_difference": 0.587, "mean_absolute_difference_as_percent_of_the_mean_size": 7.9, "mean_absolute_difference_in_changes_between_members_as_percent_of_their_mean_size": 4.6}}}]}